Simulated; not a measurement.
{"formula": "Fe5Pt6Ga", "space_group": "Immm", "property": "magnetic ground state among collinear orders", "method": {"name": "r²SCAN", "program": "dft", "known_error": "On metals of V to Ni other than oxides and halides in our tests, it told rightly whether a magnet has a net moment or is an antiferromagnet in 82 of 96, made strong magnets' net moments 14% too large on average, and gave moments to 13 of 22 that have no magnetic order. Its competing phases and elements may have used any of our builds. Put on one zero, their energies agreed within 0.13 meV per atom in nine of ten, but about one magnetic run in fifty ended in another state."}, "notes": ["The moments are spins alone, and a site's is that within a sphere whose radius is about 0.4 of its atom's shortest bond.", "A label such as Fe1 counts that element's sites, in the structure's order.", "The values with spin–orbit coupling rest on a further run, with no atom moved and the spins started along c. All the others leave it out.", "Moments that are too large can reverse the polarisation's sign, as they do in iron.", "r²SCAN puts the magnetic metals Cr, Fe and Co too low in energy beside many of their compounds, so one that has been made can seem unstable, most of all where that element is among its competing phases.", "In our tests r²SCAN made most magnetic metals' net moments too large, a few by over half. A weak moment can be several times too large, and even a large one may not be real."], "caution": "Some of these results are doubtful; see the notes after them.", "values": {"magnetic_order": "ferromagnetic", "kind_of_order_is_decided_in_this_method": true, "net_moment_μB_per_formula_unit": 18.17, "magnetisation_T": 1.26, "site_moments_μB": {"Fe1": 3.32, "Fe2": 3.35, "Fe3": 3.26, "Pt1": 0.33, "Pt2": 0.39, "Ga": -0.03}, "spin_polarisation_at_fermi_level_percent": -52, "with_spin_orbit": {"sizes_of_spin_moments_μB": {"Fe": 3.3, "Pt": 0.36}, "net_spin_moment_μB_per_formula_unit": 18.02}, "without_it_on_the_same_k_points": {"sizes_of_spin_moments_μB": {"Fe": 3.3, "Pt": 0.36}, "net_spin_moment_μB_per_formula_unit": 18.06}, "list_of_orders": [{"order": "parallel spins", "energy_meV_per_magnetic_atom": 0}, {"order": "spins opposed in none of the Fe1–Fe3 pairs at 2.69 Å, none of the Fe2–Fe3 pairs at 2.74 Å, half at 3.68 Å and none of the Fe2–Fe2 pairs at 4.23 Å", "energy_meV_per_magnetic_atom": 31}, {"order": "spins opposed in none of the Fe1–Fe3 pairs at 2.69 Å, none of the Fe2–Fe3 pairs at 2.74 Å, all at 3.68 Å and none of the Fe2–Fe2 pairs at 4.23 Å", "energy_meV_per_magnetic_atom": 40}, {"order": "spins opposed in all of the Fe1–Fe3 pairs at 2.69 Å, none of the Fe2–Fe3 pairs at 2.74 Å, all at 3.68 Å and none of the Fe2–Fe2 pairs at 4.23 Å", "energy_meV_per_magnetic_atom": 118}]}, "structure": {"cell": {"a": 3.905, "b": 7.335, "c": 11.771}, "sites": [["Fe", "2a", 0, 0, 0], ["Fe", "4i", 0, 0, 0.3204], ["Fe", "4j", 0.5, 0, 0.1573], ["Pt", "4h", 0, 0.2373, 0.5], ["Pt", "8l", 0, 0.2556, 0.1676], ["Ga", "2d", 0.5, 0, 0.5]], "relaxed_in": "r²SCAN", "starting_structure": "a calculated one from the Alexandria database"}, "ground_state": {"method": "r²SCAN", "program": "dft", "energy_above_hull_meV_per_atom": 8}, "notes_on_the_results": {"notes": ["By their coarse meshes of k-points, the list's energies can be several meV off.", "The polarisation is averaged over about 0.1 eV, and is negative since it favours the minority spin.", "This is the lowest state found from 24 collinear starts. The list's distances and energies, per Fe, are from rougher runs with fewer k-points, on the structure relaxed from parallel spins. With the two compared states relaxed and with the full k-points, the best other state of short period (spins opposed in none of the Fe1–Fe3 pairs at 2.69 Å, none of Fe2–Fe3 at 2.74 Å, all at 3.68 Å and none of Fe2–Fe2 at 4.23 Å) lies 37 meV per Fe higher. An order that turns over less often, as with two layers up and two down, or unevenly, as with one spin in four, lies closer to parallel spins, at +31 meV per Fe in the rougher runs, but isn't counted as the best other state. The list leaves out further states, from +44 up."]}}